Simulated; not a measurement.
{"formula": "Hf2ON2", "space_group": "P2/c", "property": "orbital make-up of the electronic states", "method": {"name": "r²SCAN, with Löwdin's projections of the states", "program": "our DFT code", "known_error": "In our tests on 61 crystals, our DFT code and VASP agreed within 0.05 eV on a centre and 1 point on a share nine times in ten, but another choice of orbitals often changes a share by 10 to 60% of itself, and typically moves a centre by 0.1 eV, or by 0.3 for an early metal's d and 0.7 for a metal's p."}, "notes": ["Our DFT code projects the states on free atoms' orbitals, made orthogonal by Löwdin's method, and our own script averages over energy, so counts and shares are approximate.", "A shell's centre is the mean energy of the middle 80% of its filled states, over all its element's atoms, and its marks are the means around their 10% and 90% points. Its count includes its share of the bonds, so a formally empty shell has one too.", "What a shell has below the lowest energy that is counted, as in the 2s bands of N, O and F, is left out, so its count can be short.", "Energies are from the valence-band top, and states are counted down to −12 eV. A shell may have gaps between its marks, so its centre is a mean and needn't be a level. Weight in a distant band can pull a mark far out, and the centre too.", "The shares of the highest filled and the lowest empty state are means over any states that are degenerate with them. Those within 0.3 eV can differ, since a flatter band nearby can outweigh that state.", "The rest of the states lies in shells that aren't named, such as most elements' outer s, or in no orbital, as between the atoms. Most metals' empty p shells aren't projected on, so their neighbours' counts and shares take in part of that weight.", "These states are calculated without spin–orbit coupling, which would split Hf 5d.", "The remaining notes are on the crystal's structure and ground state.", "The gap in r²SCAN is typically 20 to 30% too narrow, by our tests."], "structure": {"cell": {"a": 5.797, "b": 5.474, "c": 7.904, "beta": 94.74}, "sites": [["Hf", "4g", 0.2115, 0.0117, 0.1453], ["Hf", "4g", 0.2787, 0.4999, 0.8569], ["O", "4g", 0.3502, 0.3476, 0.6015], ["N", "2e", 0, 0.307, 0.25], ["N", "2f", 0.5, 0.2144, 0.25], ["N", "4g", 0.1528, 0.1526, 0.9003]], "relaxed_in": "r²SCAN", "starting_structure": "a calculated one from the Materials Project"}, "values": {"filled_shells": {"Hf 5d": {"electrons_per_atom": 1.9, "centre_eV": -3.47, "lower_mark_eV": -5.5, "upper_mark_eV": -1.2}, "O 2p": {"electrons_per_atom": 5.0, "centre_eV": -4.42, "lower_mark_eV": -5.8, "upper_mark_eV": -2.1}, "N 2p": {"electrons_per_atom": 4.2, "centre_eV": -2.19, "lower_mark_eV": -4.3, "upper_mark_eV": -0.5}}, "shares_within_0.3_eV_of_the_valence_band_top_percent": {"N 2p": 85, "Hf 5d": 9, "O 2p": 2, "the rest": 4}, "shares_within_0.3_eV_of_the_conduction_band_bottom_percent": {"Hf 5d": 88, "N 2p": 6, "O 2p": 2, "the rest": 4}, "shares_of_the_highest_filled_state_percent": {"N 2p": 91, "Hf 5d": 5, "O 2p": 1, "the rest": 4}, "shares_of_the_lowest_empty_state_percent": {"Hf 5d": 91, "N 2p": 3, "O 2p": 1, "the rest": 4}}, "ground_state": {"method": "r²SCAN", "program": "our DFT code", "energy_above_hull_meV_per_atom": 96, "magnetic_order": "none"}, "notes_on_the_results": {"notes": ["The remaining notes are on the crystal's structure and ground state.", "The crystal lies 96 meV per atom above another structure of this formula, one from the Materials Project in space group P1."]}, "run_times": {"this_property": ["Our DFT code, r²SCAN single point with density of states (20 atoms, 100 k-points, 700-point k-mesh for the density of states): 35 s on 16 vCPUs (AMD EPYC)."]}}